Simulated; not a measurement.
{"what": "The least recoil energy that knocks Mo off a surface, as in sputtering and in the ion step of plasma atomic layer etching", "surface": "bare Mo(110), then modified (added N: 4 in the cell, or 4.8 per nm²)", "kick": "It's given to the Mo atom, along the outward normal.", "series": "Other records change the material, its ending, the modifier, its coverage, the kicked atoms or the angle.", "method": "Born–Oppenheimer molecular dynamics in plane-wave PAW DFT, with r²SCAN in VASP, a cutoff of 400 eV and no dipole correction. It has a shifted 2×2 mesh, Gaussian smearing of 0.2 eV, whose free energy it follows, and the PAW files Mo and N.", "search": "The kicked atoms are given one common velocity, and the rest start still, at 0 K. Velocity Verlet moves them on VASP's forces, with no thermostat and a time step that keeps each move under about 0.1 Å. As bonds stretch, the electrons are solved again from spin-polarised starts, and a lower state is taken. A trial near the threshold then goes back to about where that state became the lower. The energy that it still gains is added to the outward motion of the kicked atoms and their ligands. A trial ends once the leading atom has turned back, or has come clear, with whatever it carries, by 2.5 Å more than the covalent radii's sum and at least 4 Å, or by 0.8 Å less once it's over the whole slab and pulled by under 0.2 eV/Å. One that does neither in 1.6 ps or 700 steps, or that nears the slab's next image, counts as not leaving. One that is clear counts as leaving if it has energy to spare. That is its kinetic energy along the normal, less the binding that remains and the numerical drift of the total energy, of which a hot molecule, or one with atoms that weren't kicked, is charged only its rise's share. The binding comes from the slab and the fragment calculated apart, each neutral and as it stands. Kicks are tried until one that takes it off and one that doesn't lie within 6%. That assumes that a stronger kick never does less, which can fail where the atom runs into others or can take them with it. Where that seemed likely, a weaker kick was tried too.", "limits": "This is one site and one direction, and counts only the first flight. What leaves is taken to be neutral, and the electrons stay in their lowest state that was found. Their total spin is free to change, which a real flight may be too quick for, and would then cost more. There are no vibrations, which would spread the threshold, and no spin–orbit coupling, which would lower it for a heavy open-shell atom. It isn't the ion energy at which sputtering begins, since an ion passes on only part of its energy, and that has to be turned outwards.", "check_against_measurements": "Three thresholds in r²SCAN were checked against electron-beam damage. A threshold's largest part is the energy to free an atom, which was checked by 24 elements' cohesive energies, without zero-point or spin–orbit terms. In r²SCAN those are a mean of 0.36 eV (6%) off, and the differences between elements 0.51 eV (25%), of which 94% have the right sign. The three thresholds meet the marks that were set beforehand, but those differences miss theirs, of 20%, so a comparison between elemental solids is rough. Mo's own cohesive energy is 5.70 eV, 16.5% under the measured one (Kittel, 2005). Its bonds to other elements weren't checked.", "slab": "Mo₆₀N₄, over 84 Å². The slab was cut from the bulk crystal, with 5 atomic layers. The lowest 2 are held at the bulk's places. The modified layer is the lowest, in r²SCAN+rVV10 in our DFT code, of those that learned potentials proposed after 6,957 trial structures. A plasma leaves a layer that is less ordered, and often thicker. Its lattice is r²SCAN+rVV10's, from our DFT code. Its free atoms were relaxed in r²SCAN in VASP, to a largest force of 0.03 eV/Å.", "threshold_in_r²SCAN": {"eV": 10.2, "between_eV": [9.898, 10.45], "found": "as the middle of those two kicks, to within 2.7%", "the_Mo_leaves_just_above_it_as": "Mo", "ratio_to_the_frozen_removal_energy": 1.19}, "the_kicked_atoms": {"about": "In r²SCAN, before the kick. Bonds are judged by distance, up to 1.25 times the covalent radii's sum, but none is counted between a compound's cations, and only one for an H on a non-metal. Bader's charges scatter by about 0.1 e between like atoms.", "kicked_mass_Da": 96.0, "depth_of_the_Mo_under_the_highest_atom_Å": 0.94, "bonds_to_the_rest_Å": {"Mo–Mo": [2.6, 2.75, 2.8, 2.81, 2.82, 2.95, 3.09, 3.12, 3.22, 3.43], "Mo–N": [2.0, 2.09]}, "in_the_way": "Going straight, a kicked Mo would pass 1.77 Å from N 60. They're 2.00 Å apart at rest, and their covalent radii sum to 2.25. So it probably has to squeeze past, and the threshold may not be a measure of its bonds alone.", "Bader_charges_e": {"the_kicked_Mo": 0.61, "mean_of_the_atoms_that_hold_it": {"Mo": 0.23, "N": -1.16}}}, "frozen_removal_energy": {"about": "The energy to take the kicked atoms far away with every atom frozen, theirs and the slab's, as single points on the r²SCAN structure. The slab and the free atoms are each neutral, and each the lowest that a few starting spins led to. The other methods start from r²SCAN's electronic states, and only rVV10 has long-range dispersion. Nothing relaxes, so it's more than a desorption energy.", "eV": {"r²SCAN": 8.57, "r²SCAN+rVV10": 8.97, "PBEsol": 10.2, "RPBE": 8.09}, "the_methods": "agree that it costs energy", "spread_eV": 2.11, "spread_%_of_r²SCAN's": 24.6, "moments_in_r²SCAN_μB": {"free Mo": 6, "the slab that is left": 0.0}}, "trials_in_r²SCAN": [{"kick_eV": 9.898, "outcome": "the Mo turned back", "after_fs": 240, "steps_calculated": 95, "highest_rise_Å": 4.11, "gained_by_changes_of_spin_state_eV": 0.03, "drift_of_the_total_energy_%_of_the_kick": 0.2}, {"kick_eV": 10.45, "outcome": "Mo leaves", "after_fs": 241, "steps_calculated": 96, "highest_rise_Å": 5.01, "kinetic_energy_along_the_normal_eV": 0.31, "binding_that_remains_eV": 0.11, "spare_eV": 0.18, "gained_by_changes_of_spin_state_eV": 0.03, "drift_of_the_total_energy_%_of_the_kick": 0.2}, {"kick_eV": 11.03, "outcome": "Mo leaves", "after_fs": 186, "steps_calculated": 77, "highest_rise_Å": 5.02, "kinetic_energy_along_the_normal_eV": 1.23, "binding_that_remains_eV": 0.11, "spare_eV": 1.11, "gained_by_changes_of_spin_state_eV": 0.03, "drift_of_the_total_energy_%_of_the_kick": 0.1}, {"kick_eV": 12.3, "outcome": "Mo leaves", "after_fs": 153, "steps_calculated": 66, "highest_rise_Å": 5.14, "kinetic_energy_along_the_normal_eV": 3.12, "binding_that_remains_eV": 0.1, "spare_eV": 3.02, "gained_by_changes_of_spin_state_eV": 0.02, "drift_of_the_total_energy_%_of_the_kick": 0.0}], "the_slowest_flight_that_left": {"about": "In r²SCAN, after the kick of 10.45 eV. The rise, the kinetic energy and the pull are along the normal, for the centre of mass of the kicked atoms with any ligands that hung on them, less any that have broken away. Their moment is that within the PAW spheres, which hold only part of it.", "columns": ["fs", "rise_Å", "kinetic_energy_eV", "the_cell's_potential_energy_eV", "pull_back_eV_per_Å", "moment_μB"], "rows": [[13.08, 0.58, 9.03, 1.18, 3.55, 0.0], [23.96, 1.03, 7.88, 1.95, 1.85, 1.84], [37.92, 1.57, 6.73, 3.36, 2.51, 3.08], [50.6, 2.01, 5.54, 4.33, 2.76, 3.68], [67.28, 2.53, 4.15, 5.31, 2.52, 4.04], [86.92, 3.05, 2.91, 6.38, 2.29, 4.17], [109.38, 3.54, 1.8, 7.35, 2.31, 4.17], [140.26, 4.02, 0.86, 8.45, 1.08, 4.43], [182.36, 4.5, 0.47, 8.66, 0.59, 4.49], [241.31, 5.01, 0.31, 8.43, 0.14, 4.55]], "hardest_pull_eV_per_Å": 3.62, "at_a_rise_of_Å": 0.49, "as_Mo_comes_clear": {"angle_from_the_normal_deg": 36, "kinetic_energy_of_its_sideways_motion_eV": 0.16, "kinetic_energy_of_the_slab_eV": 1.57, "largest_move_of_an_atom_of_the_slab_Å": 1.37}}, "least_energy_of_a_particle_that_could_give_the_kick": {"about": "By the kinematics of one elastic head-on collision, from the r²SCAN threshold. They hold only for one direct hit from behind the atom, as by an electron that has crossed a thin foil, and aren't thresholds for a plasma's ions.", "an_ion_eV": {"He": 66.2, "Ne": 17.7, "Ar": 12.3, "Kr": 10.2, "Xe": 10.4}, "an_electron_keV": 335.0}, "tests_of_the_method": {"The frozen removal energy in r²SCAN on a shifted 4×4 mesh": {"eV": 8.58, "difference_eV": 0.01, "difference_%": 0.1}}, "structure": {"about": "In Å, with atoms counted from 0.", "cell": [[10.428, 0.0, 0.0], [-3.792, 8.044, 0.0], [0.0, 0.0, 24.0]], "symbols": ["Mo", "Mo", "Mo", "Mo", "Mo", "Mo", "Mo", "Mo", "Mo", "Mo", "Mo", "Mo", "Mo", "Mo", "Mo", "Mo", "Mo", "Mo", "Mo", "Mo", "Mo", "Mo", "Mo", "Mo", "Mo", "Mo", "Mo", "Mo", "Mo", "Mo", "Mo", "Mo", "Mo", "Mo", "Mo", "Mo", "Mo", "Mo", "Mo", "Mo", "Mo", "Mo", "Mo", "Mo", "Mo", "Mo", "Mo", "Mo", "Mo", "Mo", "Mo", "Mo", "Mo", "Mo", "Mo", "Mo", "Mo", "Mo", "Mo", "Mo", "N", "N", "N", "N"], "positions": [[-0.474, 4.692, 2.0], [0.0, 7.373, 2.0], [1.422, 0.67, 2.0], [1.896, 3.352, 2.0], [2.37, 6.033, 2.0], [4.266, 2.011, 2.0], [4.74, 4.692, 2.0], [5.214, 7.373, 2.0], [6.636, 0.67, 2.0], [7.11, 3.352, 2.0], [-2.844, 6.033, 2.0], [-0.948, 2.011, 2.0], [0.948, 5.362, 4.223], [5.214, 0.0, 4.223], [2.844, 1.341, 4.223], [3.318, 4.022, 4.223], [3.792, 6.703, 4.223], [5.688, 2.681, 4.223], [6.162, 5.362, 4.223], [0.0, 0.0, 4.223], [8.058, 1.341, 4.223], [-1.896, 4.022, 4.223], [-1.422, 6.703, 4.223], [0.474, 2.681, 4.223], [2.376, 6.038, 6.447], [6.633, 0.682, 6.45], [4.262, 2.016, 6.448], [4.748, 4.684, 6.448], [5.216, 7.376, 6.464], [7.11, 3.35, 6.463], [-2.852, 6.035, 6.448], [1.422, 0.671, 6.448], [-0.946, 1.995, 6.451], [-0.48, 4.693, 6.445], [-0.004, 7.379, 6.417], [1.897, 3.347, 6.424], [3.798, 6.679, 8.637], [8.078, 1.347, 8.766], [5.669, 2.66, 8.692], [6.152, 5.358, 8.762], [0.023, 0.004, 8.688], [-1.887, 3.997, 8.636], [-1.419, 6.705, 8.688], [2.85, 1.323, 8.601], [0.486, 2.692, 8.695], [0.942, 5.376, 8.588], [5.218, 0.005, 8.678], [3.31, 4.017, 8.707], [5.43, 7.514, 10.99], [-1.012, 2.276, 11.043], [6.862, 3.28, 10.996], [-2.775, 5.826, 10.815], [1.471, 0.69, 10.82], [-0.375, 4.788, 10.783], [-0.018, 7.403, 10.802], [4.229, 1.983, 10.815], [1.892, 3.363, 10.745], [2.214, 6.023, 10.79], [6.759, 0.475, 10.824], [4.566, 4.91, 11.049], [-3.91, 8.797, 11.986], [5.178, 3.258, 11.986], [3.814, 6.687, 11.825], [8.527, 3.994, 11.831]], "held_atoms": [0, 1, 2, 3, 4, 5, 6, 7, 8, 9, 10, 11, 12, 13, 14, 15, 16, 17, 18, 19, 20, 21, 22, 23], "kicked_atoms": [49], "direction_of_the_kick": [0, 0, 1], "moves_of_over_0.2_Å_by_the_end_of_the_trial_at_10.45_eV": {"Mo 41": [0.03, -0.06, 0.26], "Mo 48": [0.05, 0.24, -0.09], "Mo 49": [-0.35, 0.84, 5.01], "Mo 50": [0.33, -0.31, 0.24], "Mo 52": [0.26, 0.09, 0.05], "Mo 53": [-0.19, -0.37, 0.34], "Mo 55": [0.07, 0.09, 0.23], "Mo 57": [-0.19, -0.24, 0.18], "Mo 58": [-0.27, 0.0, 0.0], "Mo 59": [0.29, 0.07, -0.1], "N 60": [0.71, -1.17, 0.08], "N 61": [0.19, 0.15, 0.01], "N 62": [-0.01, 0.08, -0.62], "N 63": [-0.09, 0.01, 0.39]}}, "run_times": ["r²SCAN relaxation in VASP (64 atoms): 733 s on 32 vCPUs (AMD EPYC).", "single point in VASP (r²SCAN), 7 runs (63 to 64 atoms): 218 to 1,479 s each on 32 vCPUs (AMD EPYC, Intel Xeon).", "single points of a free atom or molecule in VASP, in several spin states (r²SCAN) (1 atoms): 260 s on 16 vCPUs (AMD EPYC).", "a leg of a r²SCAN trajectory in VASP, 11 runs (64 atoms): 2,359 to 5,081 s each on 32 vCPUs (AMD EPYC, Intel Xeon).", "single points in VASP (r²SCAN, r²SCAN+rVV10, PBEsol, RPBE), 2 runs (63 to 64 atoms): 299 to 480 s each on 32 vCPUs (AMD EPYC, Intel Xeon).", "single points of a free atom or molecule in VASP, in several spin states (r²SCAN, r²SCAN+rVV10, PBEsol, RPBE) (1 atoms): 277 s on 16 vCPUs (AMD EPYC).", "r²SCAN single point in VASP, with Bader's charges by critic2 (64 atoms): 312 s on 32 vCPUs (AMD EPYC)."]}